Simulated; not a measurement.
{"formula": "Cu2MgSiSe3S", "space_group": "Cm", "property": "band gap", "method": {"name": "HSE06, without phonons or spin–orbit coupling, but for the values that name the coupling", "program": "dft", "known_error": "In our tests on 80 compounds of Cu or Ag, HSE06 missed the measured gap by 0.35 eV on average, and was usually too narrow."}, "values": {"band_gap_eV": 2.22, "gap_type": "direct", "valence_top_at": "Γ", "conduction_bottom_at": "Γ", "least_direct_gap_eV": 2.22, "band_gap_with_spin_orbit_eV": 2.2}, "structure": {"cell": {"a": 7.923, "b": 7.936, "c": 6.629, "beta": 126.17}, "sites": [["Cu", "4b", 0, 0.2356, 0], ["Mg", "2a", 0.4808, 0, 0.4737], ["Si", "2a", 0.9983, 0, 0.4827], ["Se", "2a", 0.6391, 0, 0.2251], ["Se", "4b", 0.1232, 0.2298, 0.7422], ["S", "2a", 0.0951, 0, 0.2384]], "relaxed_in": "r²SCAN", "starting_structure": "a calculated one from the Open Quantum Materials Database"}, "ground_state": {"method": "r²SCAN", "program": "dft", "energy_above_hull_meV_per_atom": 20, "band_gap_eV": 1.46, "magnetic_order": "none"}, "notes_on_the_results": {"notes": ["The gap with spin–orbit coupling is HSE06's, less the 0.02 eV that the coupling takes from the gap in r²SCAN on this structure."]}, "run_times": {"this_property": ["HSE06 single point with band energies (8 atoms, 100 k-points, bands at 3 k-points): 95 s on 16 vCPUs (AMD EPYC).", "r²SCAN+SOC single point with band energies (8 atoms, 60 k-points, with a search for the band edges): 2.0 min on 16 vCPUs (Intel Xeon).", "Together these used 57 vCPU-minutes.", "Of these, the runs added for a study of the band edges with spin–orbit coupling used 32 vCPU-minutes."]}}